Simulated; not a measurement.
{"formula": "Ti2InC", "space_group": "P6_3/mmc", "property": "the elastic constants, and the bulk, shear and Young's moduli", "method": {"name": "small strains, starting from the crystal as relaxed in r²SCAN", "program": "our DFT code", "run_in": "r²SCAN", "as_run": ["Our DFT code strained the relaxed crystal, in r²SCAN."], "in_general": "The cell is strained slightly along each independent direction, its atoms are relaxed, and the elastic constants are read from the stresses, in the ground state's own method and magnetic order. The moduli are Hill's means for a dense polycrystal at 0 K. They say how a perfect crystal gives at first, and nothing of when it yields or breaks. Our DFT code, VASP or ABINIT gives the forces and stresses, and our own scripts fit the constants to them. Outside our DFT code they also relax the atoms, and they correct VASP's stress for its cutoff."}, "notes": ["Our DFT code strained the relaxed crystal, in r²SCAN."], "values": {"bulk_modulus_in_GPa": 138, "shear_modulus_in_GPa": 106, "Young's_modulus_in_GPa": 254}, "structure": {"cell": {"a": 3.132, "c": 14.138}, "sites": [["Ti", "4f", "1/3", "2/3", 0.5785], ["In", "2c", "1/3", "2/3", 0.25], ["C", "2a", 0, 0, 0]], "relaxed_in": "r²SCAN", "starting_structure": "a calculated one from the Materials Project"}, "notes_on_the_results": {"notes": ["Elastic constants in GPa (atoms relaxed under strains of about 2%, x along a and y in the plane of a and b): C₁₁ = 306, C₁₂ = 70.8, C₁₃ = 57.5, C₃₃ = 266, C₄₄ = 93.2.", "A polycrystal, by Hill's mean: bulk modulus 138 GPa, shear modulus 106 GPa, Young's modulus 254 GPa, Poisson's ratio 0.19."]}, "run_times": {"this_calculation": ["Our DFT code, r²SCAN relaxation in a fixed cell for the elastic constants, 4 runs (8 atoms, 2,420 k-points): from 27 s (3 steps) to 95 s (5 steps) on 16 vCPUs, summing to 4.0 min."]}}